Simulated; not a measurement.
{"formula": "Cd3ZnO4", "space_group": "Pmn2_1", "property": "point defect", "of": {"defect": "F on O's site", "site": ["O", "2a", 0, 0.8259, 0.1433]}, "method": {"name": "HSE06 supercell at one k-point, with the atoms held where r²SCAN left them after a search in PBEsol, and corrected for its size", "program": "VASP 6.6.1, with our DFT code for the band gap and the permittivities, and pydefect 0.10.1 for the correction"}, "notes": ["Charges from +1 to −1 were calculated, in a supercell of 64 atoms whose images lie 10.9 Å apart. There, at one mean-value k-point, away from Γ, VASP relaxed 13 defect structures with PBEsol, and then, with r²SCAN, the best at each charge that the defect held. A relaxation stops, often at its first step in the second functional, once it is predicted to gain under 4 meV more in the first or 8 meV in the second, and that gain is counted. One that runs out of steps may have up to 50 meV left. The size correction (after Kumagai and Oba) uses a static permittivity of 10.8 to 11.8 by axis, from our DFT code's perturbation theory with r²SCAN. That functional gives this crystal a direct gap of only 0.27 eV, so the permittivity is a rough one, from a coarse k-mesh that avoids the points of high symmetry. Of three sites it is on the one that is lowest at a charge of +1, by 0.03 and 0.03 eV in PBEsol. Its other charges were started only there, and on another site its levels may differ.", "Only the nearest neighbours are listed, so longer bonds may be left out.", "A shallow level's depth isn't the hybrid's own, since the model takes its mass and permittivity from the study in r²SCAN.", "The remaining notes are on the crystal's structure and ground state.", "The gap of an oxide of Zn, Cd, In or tetravalent Sn in r²SCAN is often half the real one."], "caution": "Some of these results are doubtful; see the notes after them.", "values": {"host_band_gap_eV": 1.3, "stable_charges": [1, 0], "transition_levels": [{"charges": "+1/0", "above_valence_band_eV": 1.29, "below_conduction_band_eV": 0.01, "kind": "shallow donor"}]}, "structure": {"cell": {"a": 7.052, "b": 6.117, "c": 5.57}, "sites": [["Cd", "2a", 0, 0.1581, 0], ["Cd", "4b", 0.2477, 0.3307, 0.498], ["Zn", "2a", 0, 0.8292, 0.4963], ["O", "2a", 0, 0.1361, 0.6028], ["O", "2a", 0, 0.8259, 0.1433], ["O", "4b", 0.233, 0.6771, 0.6003]], "relaxed_in": "r²SCAN", "starting_structure": "a calculated one from the Alexandria database"}, "ground_state": {"method": "r²SCAN", "program": "our DFT code", "energy_above_hull_meV_per_atom": 62, "magnetic_order": "none"}, "notes_on_the_results": {"notes": ["VASP then ran HSE06 on two of the defect's structures and on the perfect cell, with the atoms held. Those are the states that were stable in r²SCAN or might become so, and the hybrid hasn't tested any other charge. The valence-band top is the perfect cell's highest level, moved by r²SCAN's step from its k-point to the true top, and the gap of 1.3 eV is HSE06's by our DFT code.", "As the Fermi level rises through the gap, the defect's charge goes from +1 to 0. (+1/0) is shallow: no deeper state of its electron was found, and a hydrogen-like model with a calculated band mass of 0.11 free-electron masses binds it by roughly 0.012 eV. No negative state was found to be stable in the gap.", "Counting from the valence-band top, the study from r²SCAN's energies, in the same gap, has (+1/0) shallow, about 0.012 eV from the conduction-band bottom by a hydrogen-like model.", "At a charge of +1, it has 1 Zn at 2.14 Å and 3 Cd at 2.35 Å, where O had 1 Zn at 1.97 Å and 3 Cd at 2.18 Å.", "In HSE06 some of the charge is in a band at a charge of 0, so that state is left out.", "At a charge of −1 the extra electrons spread widely from each of the search's usual starting structures that settled in PBEsol, whose conduction band lies too low. So four distorted starting structures were relaxed again at a k-point where that band lies 0.90 eV higher. The lowest structure that kept those electrons localised was relaxed in r²SCAN at the usual k-point, and kept them there too.", "These further numbers aren't settled. A state at a charge of 0 isn't counted, since some of the charge is in a band. If it is counted, then by HSE06's own states, at +1 and 0, (+1/0) lies 0.61 eV inside the conduction band. The energy of so spread an electron depends on the cell. At its one k-point, the perfect crystal's lowest empty level lies 0.97 eV above the conduction-band bottom, and the electron gains up to 0.14 eV by exchange with itself."], "on_the_method": {"known_error": "Twenty donors' levels were 0.13 eV from measured ones on average, but the eight deeper than 0.1 eV were 0.3 off and the worst 1.2."}}, "run_times": {"this_property": ["Our DFT code, r²SCAN single point (16 atoms, 48 k-points): 9 s on 4 vCPUs (AMD EPYC 9R45).", "Our DFT code, HSE06 single point (16 atoms, 64 k-points): 3.6 min on 16 vCPUs (AMD EPYC 7R43).", "Our DFT code, r²SCAN single point with band energies (16 atoms, 72 k-points, bands at 4 k-points): 23 s on 4 vCPUs (Intel Xeon 6975P-C).", "Our DFT code, r²SCAN DFPT permittivity and Born charges with their ground state (16 atoms, 36 k-points): 8.4 min on 4 vCPUs (AMD EPYC 9R45).", "Our DFT code, r²SCAN DFPT Γ-point phonons with their ground state (16 atoms, 36 k-points): 23 min on 16 vCPUs (AMD EPYC).", "pydefect, finite-size charge corrections, 14 runs: 1 to 3 s each on 4 vCPUs (AMD EPYC), summing to 30 s.", "Its runs, timed or not, include those on the perfect crystal, and the semilocal search for the defect's structures."]}}